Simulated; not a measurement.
{"formula": "MnV2O4", "space_group": "I4_1/a", "property": "surface energy and band edges", "of": {"face": "(1 0 1)", "terminations": ["V, with Mn at 0.62 Å beneath it as cut", "Mn, with O at 0.62 Å beneath it as cut"]}, "method": {"name": "r²SCAN+U (U = 1.7 eV on Mn and 1 eV on V) on a slab, with HSE06 for the band edges that are marked so", "program": "dft"}, "notes": ["Those differ slightly, which adds to the error of any difference between the runs, and can by itself fail a check.", "The cut breaks 9.5 V–O (2.00 to 2.08 Å) and 6.3 Mn–O (2.04 Å) bonds per nm², for the two new faces together.", "The slab's two sides differ, so its energy and stress are their means, and any pair of numbers is in the order of the terminations.", "The slab is bare and stoichiometric. A learned potential (PET-OMat) chose its cut and starting positions, from which r²SCAN+U relaxed it, with its middle held.", "The remaining notes are on the crystal's structure and ground state.", "In our tests on oxides, the gap in r²SCAN with a U missed measured ones by 0.5 eV on average, and was about as often too wide as too narrow.", "r²SCAN+U can choose the wrong magnetic order, or give one to a crystal that really has none.", "With a U, an order of the d orbitals can distort a crystal far more than it really does."], "caution": "Some of these results are doubtful; see the notes after them.", "structure": {"origin_choice": 2, "cell": {"a": 6.107, "c": 8.327}, "sites": [["Mn", "4a", 0, 0.25, 0.125], ["V", "8d", 0, 0, 0.5], ["O", "16f", 0.0083, 0.0287, 0.7401]], "relaxed_in": "r²SCAN+U (U = 1.7 eV on Mn and 1 eV on V)", "starting_structure": "a measured one from the Crystallography Open Database", "slab": {"atoms": 70, "thickness_A": 24.6, "surface_cell": {"a": 6.0, "b": 6.0, "gamma": 61.2}}}, "values": {"mean_surface_energy_J_per_m2": null, "ionisation_energy_eV": null, "electron_affinity_eV": null}, "ground_state": {"method": "r²SCAN+U", "program": "dft", "energy_above_hull_meV_per_atom": 0, "magnetic_order": "ferrimagnetic"}, "notes_on_the_results": {"notes": ["The slab, or the cell that it's set against, may not have kept the crystal's state of spins and orbitals, since the slab has under a quarter of that cell's gap. So its figures are unreliable, and none is given as a value.", "In the slab's middle, the orbitals that have a U started from the crystal's own filling. Near its faces they went on from a thinner slab's, which had started from that too. The free atoms were slightly shaken. Some or all of the outer V ions ended in another filling than the crystal's. The outer ions' other fillings weren't searched, and one may lie lower.", "The remaining notes are on the crystal's structure and ground state.", "The crystal's relaxation began in space group Fd-3m with 14 atoms in the primitive cell, and didn't keep that symmetry."], "on_the_method": {"known_error": "None applies, since it gives no value."}}, "run_times": {"this_property": ["The learned potential PET-OMat, first guess at the structure, which DFT may not use (14 atoms): 8 s on 4 vCPUs (AMD EPYC).", "The learned potential PET-OMat, screening and relaxations of candidate slabs, 3 runs (at most 96 atoms): from 2.5 min (1 face) to 4.7 min (13 faces) on 16 vCPUs (AMD EPYC), summing to 10 min.", "r²SCAN+U single point, 27 runs (spin-polarised): from 16 s (28 atoms, 54 k-points) to 32 min (140 atoms, 9 k-points, cell with vacuum) on 16 vCPUs, summing to 2.0 h.", "r²SCAN+U single point, 4 runs (spin-polarised): from 21 s (14 atoms, 80 k-points) to 62 s (28 atoms, 40 k-points) on 4 vCPUs (AMD EPYC), summing to 2.4 min.", "r²SCAN+U single point, 7 runs (spin-polarised, cell with vacuum): from 6.2 min (70 atoms, 100 k-points) to 2.1 h (140 atoms, 49 k-points) on 32 vCPUs, summing to 4.2 h.", "r²SCAN+U relaxation in a fixed cell, 15 runs (spin-polarised): from 27 s (14 atoms, 80 k-points, 6 steps) to 20 min (84 atoms, 4 k-points, cell with vacuum, 26 steps) on 16 vCPUs (AMD EPYC), summing to 99 min.", "r²SCAN+U relaxation in a fixed cell, 2 runs (spin-polarised, cell with vacuum): 14 min (140 atoms, 12 k-points, 8 steps) and 17 min (70 atoms, 49 k-points, 14 steps) on 32 vCPUs (AMD EPYC).", "r²SCAN+U single point with band energies, 3 runs (140 atoms, spin-polarised, cell with vacuum): from 11 min (9 k-points, bands at 20 k-points) to 12 min (8 k-points, bands at 22 k-points) on 16 vCPUs (AMD EPYC), summing to 35 min.", "r²SCAN+U single point with band energies (14 atoms, 4×4×4 k-mesh, bands at 1 k-point, spin-polarised): 11 s on 4 vCPUs (AMD EPYC).", "r²SCAN+U single point with band energies (140 atoms, 15 k-points, bands at 17 k-points, spin-polarised, cell with vacuum): 8.6 min on 32 vCPUs (AMD EPYC).", "HSE06 single point with band energies (14 atoms, 4×4×4 k-mesh, bands at 2 k-points, spin-polarised): 50 s on 16 vCPUs (Intel Xeon).", "HSE06 single point, with its SCF unconverged, 4 runs (84 atoms, spin-polarised, cell with vacuum): from 14 min to 27 min (both of those: 6 k-points) on 32 vCPUs (AMD EPYC), summing to 72 min.", "HSE06 single point, with its SCF unconverged (42 atoms, 16 k-points, spin-polarised, cell with vacuum): 9.6 min on 16 vCPUs (AMD EPYC).", "HSE06 single point, unfinished, 3 runs (84 atoms, spin-polarised, cell with vacuum): from 5.0 h (4 k-points) to 5.0 h (6 k-points) on 32 vCPUs, summing to 15 h.", "r²SCAN+U relaxation in a fixed cell (14 atoms, 1,400 k-points, spin-polarised, 7 steps): 48 min on 16 vCPUs (AMD EPYC).", "HSE06 single point (42 atoms, 16 k-points, spin-polarised, cell with vacuum): 4.6 h on 16 vCPUs (AMD EPYC).", "HSE06 single point (84 atoms, 4 k-points, spin-polarised, cell with vacuum): 4.3 h on 32 vCPUs (AMD EPYC).", "Together these used 973 vCPU-hours.", "These runs were for 7 cuts of its faces together."]}}